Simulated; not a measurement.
{"material": "amorphous La₄₅Si₃₄Al₂₁ oxide", "family": "amorphous high-κ oxides", "design": {"base": "La", "second": "Si", "second_percent": 34, "third": "Al", "third_percent": 21, "fourth": null, "fourth_percent": 0, "nitrogen": 0}, "nominal_atomic_percent": {"Al": 7.87, "La": 16.85, "O": 62.55, "Si": 12.73}, "method": "One cell of this glass, which learned potentials quenched from the melt and DFT then relaxed. One cell's values scatter about the glass's. Springs kept the hot anions from pairing. So fast a quench leaves more disorder than a real glass has, and the composition may really crystallise or unmix. VASP then calculated the cells in r²SCAN+rVV10 at one k-point, without spin. A cell counts as relaxed if no force is over 0.15 eV/Å. A learned potential proposes how the ions follow a strain or a field, and directions in which it slides are pinned. That can leave one cell's modulus a fifth too high. The moduli are Voigt's averages, an upper bound. Neighbours are counted within 1.32 times the cation's usual distance to its three nearest anions, and their means are over the cations. The mean bond length averages each kind of bond's median. The formation energy is from the elements' crystals and molecules, whose runs had their own cutoff and k-meshes, with no correction. The electrons' responses are plain r²SCAN's. The spectrum is of independent electrons on a finer mesh, with the empty bands raised by HSE06's shift. Tauc's line is fitted where α is 30,000 to 200,000 per cm, and no gap is given where it ends well below the cells' lowest transitions. The index is at 633 nm, from ε∞ in a finite field, with that spectrum's dispersion.", "check_against_measurements": {"summary": "Against measurements on dense films and bulk glasses of oxides and oxynitrides, this method's mean error, and its root-mean-square error in a change, were: density 1% low and 5% (45 cases); Young's modulus 18% low and 21% (29 cases); index 1% high and 3% (34 cases); dielectric constant κ 3% low and 37% (76 cases); Tauc gap 13% low and 23% (31 cases, and 1 with no value). Over amorphous materials of all sorts, they were 1% high and 2% for 50 bond lengths, and 1% high and 13% for 53 coordination numbers. No formation energy or thermal conductivity was compared.", "properties": {"density": {"bar": "met", "least_change_taken_as_resolved": "12%"}, "Young's modulus": {"bar": "missed, with an error in a change of 21% (23% among films), against a bar of 11% and 64% for predicting no change", "least_change_taken_as_resolved": "26%"}, "refractive index": {"bar": "missed, with an error in a change of 4.1% among films, against a bar of 3.5% and 19% for predicting no change", "least_change_taken_as_resolved": "7%"}, "dielectric constant κ": {"bar": "missed, with an error in a change of 37% (45% among films), against a bar of 15% and 90% for predicting no change", "least_change_taken_as_resolved": "57%"}, "Tauc gap": {"bar": "missed, with an error in a change of 23%, against a bar of 9% and 39% for predicting no change", "least_change_taken_as_resolved": "26%"}, "mean bond length": {"bar": "missed, with an error in a change of 2.7% among films, against a bar of 2% and 22% for predicting no change", "least_change_taken_as_resolved": "4%"}, "mean coordination number": {"bar": "missed, with an error in a change of 13% (15% among films), against a bar of 10% and 69% for predicting no change", "least_change_taken_as_resolved": "17%"}}}, "doubts": [], "atoms_in_the_cell": {"Al": 8, "La": 18, "O": 65, "Si": 13}, "density_g_per_cm3": 4.604, "youngs_modulus_gpa": 83.841, "mean_coordination": 5.436, "mean_bond_length_angstrom": 2.186, "formation_energy_ev_per_atom": -3.441, "static_dielectric_constant": 15.19, "refractive_index": 1.813, "tauc_gap_ev": 6.055, "bulk_modulus_gpa": 74.313, "shear_modulus_gpa": 31.952, "electronic_dielectric_constant": 3.221, "hse06_gap_between_levels_at_gamma_ev": 5.339, "failures": [], "structure_from_the_learned_potential": {"cubic_cell_side_angstrom": 11.43, "positions_angstrom": {"Al": [[11.057, 3.55, 8.959], [10.283, 10.179, 8.533], [4.248, 2.936, 5.726], [9.686, 6.111, 10.114], [4.256, 6.266, 7.615], [1.298, 10.482, 1.02], [1.621, 4.392, 6.61], [9.918, 10.183, 5.543]], "La": [[0.207, 5.456, 3.196], [3.844, 7.784, 1.888], [2.198, 5.322, 9.814], [9.702, 5.636, 6.527], [1.004, 1.379, 4.107], [7.042, 11.178, 9.703], [3.71, 9.074, 10.043], [4.601, 11.148, 4.213], [6.613, 6.832, 9.655], [2.229, 0.886, 7.299], [4.83, 3.759, 2.804], [10.003, 2.482, 0.594], [2.333, 8.342, 5.906], [9.298, 1.827, 6.467], [6.139, 7.862, 4.531], [3.809, 1.172, 0.097], [9.251, 9.202, 0.625], [7.481, 5.885, 1.614]], "O": [[0.451, 3.167, 2.102], [4.724, 2.151, 7.228], [4.862, 11.18, 10.149], [10.549, 4.568, 10.342], [0.72, 0.503, 0.218], [9.181, 10.073, 9.879], [2.242, 1.155, 9.636], [7.11, 4.036, 3.215], [0.333, 11.025, 9.018], [9.598, 10.893, 7.087], [9.897, 3.58, 7.693], [0.454, 4.947, 5.448], [1.321, 7.914, 3.546], [1.016, 10.543, 2.765], [1.256, 3.686, 8.246], [9.923, 6.652, 4.275], [5.964, 2.881, 9.372], [7.515, 11.026, 3.029], [2.785, 5.682, 6.969], [0.187, 6.1, 8.014], [5.415, 6.297, 2.737], [4.796, 2.026, 4.371], [7.176, 10.271, 0.518], [5.954, 9.131, 8.57], [11.061, 1.988, 9.841], [7.22, 1.148, 7.802], [7.02, 3.436, 6.802], [2.521, 4.806, 2.352], [9.409, 4.38, 2.197], [2.943, 10.136, 0.651], [2.553, 0.087, 5.104], [1.851, 8.058, 8.614], [5.037, 4.497, 5.397], [10.345, 8.974, 2.98], [8.061, 7.873, 2.77], [4.671, 7.757, 6.756], [0.164, 9.657, 5.134], [3.84, 8.611, 4.341], [0.318, 9.163, 0.418], [11.184, 7.305, 10.172], [5.298, 0.364, 1.867], [2.089, 7.171, 0.05], [10.783, 8.633, 7.859], [7.336, 5.924, 5.602], [5.382, 3.027, 0.513], [5.901, 9.907, 5.916], [4.103, 6.469, 9.334], [9.702, 0.139, 4.391], [2.19, 3.576, 11.42], [2.851, 2.198, 2.201], [9.749, 0.09, 1.621], [3.651, 10.022, 7.412], [8.807, 8.883, 5.108], [5.798, 5.464, 7.677], [2.512, 3.022, 5.829], [7.02, 4.788, 10.94], [8.726, 2.002, 2.866], [8.608, 7.008, 11.239], [9.319, 3.637, 4.823], [11.086, 6.749, 1.258], [0.228, 1.38, 6.186], [8.743, 6.275, 8.662], [5.186, 7.868, 11.415], [7.834, 2.192, 11.082], [5.628, 9.37, 2.616]], "Si": [[8.928, 0.381, 2.965], [6.217, 2.395, 7.839], [0.731, 0.792, 10.044], [5.112, 9.332, 7.192], [9.276, 8.024, 3.814], [6.374, 10.603, 1.866], [6.592, 3.223, 10.871], [6.363, 4.86, 6.28], [1.988, 3.453, 1.588], [0.325, 7.59, 8.574], [0.43, 9.247, 3.562], [8.628, 3.561, 3.387], [0.545, 7.563, 0.241]]}}, "structure_relaxed_by_dft": {"cubic_cell_side_angstrom": 11.412, "positions_angstrom": {"Al": [[11.043, 3.545, 8.947], [10.27, 10.157, 8.525], [4.217, 2.951, 5.714], [9.668, 6.096, 10.111], [4.249, 6.256, 7.605], [1.294, 10.474, 1.022], [1.606, 4.416, 6.598], [9.915, 10.169, 5.552]], "La": [[0.197, 5.452, 3.185], [3.829, 7.769, 1.899], [2.192, 5.299, 9.827], [9.679, 5.629, 6.514], [0.967, 1.372, 4.089], [7.05, 11.16, 9.684], [3.711, 9.072, 10.022], [4.582, 11.141, 4.205], [6.61, 6.836, 9.639], [2.215, 0.915, 7.281], [4.832, 3.752, 2.806], [9.996, 2.458, 0.584], [2.331, 8.239, 5.897], [9.269, 1.825, 6.466], [6.139, 7.85, 4.527], [3.808, 1.166, 0.113], [9.248, 9.19, 0.63], [7.476, 5.882, 1.613]], "O": [[0.44, 3.139, 2.134], [4.69, 2.17, 7.22], [4.875, 11.181, 10.14], [10.542, 4.559, 10.331], [0.724, 0.518, 0.227], [9.169, 10.055, 9.871], [2.252, 1.154, 9.622], [7.097, 4.04, 3.22], [0.337, 10.994, 9.019], [9.583, 10.889, 7.09], [9.881, 3.576, 7.684], [0.448, 4.99, 5.436], [1.324, 7.88, 3.521], [1.039, 10.518, 2.771], [1.262, 3.69, 8.231], [9.892, 6.645, 4.261], [5.954, 2.888, 9.354], [7.522, 10.993, 3.021], [2.779, 5.715, 6.917], [0.202, 6.09, 7.984], [5.407, 6.284, 2.734], [4.806, 2.034, 4.379], [7.164, 10.244, 0.514], [5.944, 9.122, 8.557], [11.043, 1.978, 9.811], [7.191, 1.14, 7.778], [7.001, 3.428, 6.778], [2.509, 4.791, 2.362], [9.39, 4.367, 2.172], [2.943, 10.128, 0.646], [2.554, 0.136, 5.094], [1.849, 8.062, 8.616], [5.013, 4.51, 5.389], [10.339, 8.965, 2.968], [8.042, 7.876, 2.756], [4.68, 7.741, 6.746], [0.172, 9.613, 5.141], [3.835, 8.561, 4.327], [0.323, 9.153, 0.42], [11.173, 7.284, 10.155], [5.294, 0.361, 1.875], [2.091, 7.158, 0.071], [10.756, 8.612, 7.841], [7.322, 5.925, 5.595], [5.392, 3.026, 0.521], [5.891, 9.906, 5.895], [4.084, 6.455, 9.32], [9.712, 0.136, 4.382], [2.159, 3.548, 0.003], [2.846, 2.172, 2.21], [9.76, 0.083, 1.612], [3.634, 10.006, 7.397], [8.791, 8.88, 5.105], [5.787, 5.448, 7.678], [2.486, 3.047, 5.807], [7.047, 4.777, 10.92], [8.704, 1.988, 2.845], [8.586, 7.013, 11.217], [9.315, 3.615, 4.808], [11.054, 6.738, 1.25], [0.214, 1.397, 6.173], [8.735, 6.268, 8.65], [5.176, 7.846, 11.387], [7.837, 2.169, 11.047], [5.612, 9.348, 2.62]], "Si": [[8.932, 0.374, 2.957], [6.192, 2.393, 7.822], [0.738, 0.79, 10.03], [5.101, 9.324, 7.174], [9.257, 8.028, 3.805], [6.37, 10.575, 1.868], [6.599, 3.216, 10.851], [6.346, 4.858, 6.268], [1.975, 3.428, 1.606], [0.328, 7.577, 8.559], [0.442, 9.223, 3.563], [8.614, 3.547, 3.371], [0.543, 7.552, 0.239]]}}, "run_times": ["melt and quench on the learned potential PET-MAD-S 1.6 (with VASP's single points, to correct its pressure), 6 runs (99 to 104 atoms): 4,815 to 7,504 s each on 4 vCPUs (AMD EPYC, Intel Xeon).", "r²SCAN+rVV10 relaxation in VASP, 6 runs (99 to 104 atoms): 490 to 2,564 s each on 16 vCPUs (AMD EPYC).", "r²SCAN response to a field in VASP, 4 runs (99 to 104 atoms): 2,390 to 3,701 s each on 16 vCPUs (AMD EPYC).", "r²SCAN response to a field in VASP (again, by damped steps, as the Born charges had missed their sum rule) (99 atoms): 3,127 s on 16 vCPUs (AMD EPYC).", "r²SCAN+rVV10 force constants in VASP, 4 runs (99 to 104 atoms): 905 to 1,686 s each on 16 vCPUs (AMD EPYC).", "r²SCAN+rVV10 elastic constants in VASP, 6 runs (99 to 104 atoms): 1,369 to 3,538 s each on 16 vCPUs (AMD EPYC, Intel Xeon).", "HSE06 levels in VASP, 4 runs (99 to 104 atoms): 354 to 445 s each on 16 vCPUs (AMD EPYC).", "r²SCAN optical spectrum in VASP, 4 runs (99 to 104 atoms): 735 to 1,317 s each on 16 vCPUs (AMD EPYC, Intel Xeon).", "r²SCAN response to a field in VASP (again, by damped steps, as the Born charges had missed their sum rule), with no result: 10,067 s on 16 vCPUs (AMD EPYC)."]}